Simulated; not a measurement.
{"material": "amorphous SiO₂/largely crystalline HfO₂ with an oxide layer of 75% Ge and 25% Ca", "family": "dipole layers between amorphous silica and largely crystalline hafnia", "design": {"dopant": "Ge", "codopant": "Ca", "share": 25}, "added_cations_1e14_per_cm2": {"Ca": 1.81, "Ge": 5.44}, "method": "Learned potentials made this structure. NEP89 quenched the two films, and PET-MAD relaxed them, and then, with every mass set to 25 u, melted the middle of the stack at 5000 K, held it at 3200 K for 4.5 ps, cooled it to 1400 K in 9 ps and then to 100 K, and relaxed it. r²SCAN at 500 eV (PAW, Γ point, dipole correction) then relaxed it for up to 12 steps, towards 0.12 eV/Å. Atoms tagged 0 stayed where the potentials put them, and those tagged 2 moved as one body. The undoped stacks' and crystalline oxides' values were calculated beforehand in the DFT code, with the same PAW files. A threshold shift is the vacuum step of a blank, which is the same stack with a layer of HfO₂, less this stack's.", "check_against_measurements": "This method missed its check: for six elements, differences between mean shifts were 0.32 V off, where 0.25 was allowed and predicting no change gives 0.44. That supports a large change's direction, and not its size. The other quantities are unchecked. No measured shift was compared for Ca. No measured shift was compared for Ge.", "limits": "There is no silicon channel, gate metal or fixed charge, and the layer was put at the interface by hand. The potentials have no explicit long-range electrostatics. PET-MAD's energies favour large dipoles more than r²SCAN's do, so it probably exaggerates differences between layers. The slab's free faces can set its gap. The melt's height is fixed by an assumed volume for each oxide, which the added thickness mostly repeats.", "note": "This is one small glass. Its step scatters from glass to glass by 0.6 to 1.2 V, depending on the layer, so only the mean of many is a prediction. A state's shares are as the DFT code divides it among the atoms, and another division would give other shares.", "zero_of_the_shifts": "The blank only adds HfO₂ to HfO₂, which should shift nothing, yet its vacuum step lies 0.26 ± 0.05 V from that of the stack with no layer, for an unknown cause. So the zero of these shifts is unsure by about that much, and those from the blank were mostly more negative than the measured ones. This layer's mean shift is negative from the blank and positive from the stack with no layer, so the calculation doesn't show which way it moves a threshold.", "threshold_shift_of_all_cells_V": {"mean": -0.26, "standard_error": 0.087, "cells": 128, "mean_from_the_stack_with_no_layer": 0.005}, "r2SCAN": {"vacuum_step_hafnia_less_silica_eV": -0.288, "slab_gap_eV": 3.872, "highest_filled_state_shares": {"O": 0.95, "Si": 0.0, "Hf": 0.05, "Ge": 0.0, "Ca": 0.0}, "lowest_empty_state_shares": {"O": 0.62, "Si": 0.09, "Hf": 0.03, "Ge": 0.24, "Ca": 0.02}, "threshold_shift_V": -1.077, "largest_force_left_eV_per_angstrom": 0.081, "dopants": {"Ca": {"effective_coordination_number": 4.11, "oxygen_bond_angstrom": 2.289, "share_of_its_oxygens_on_Si": 0.33, "share_of_its_oxygens_on_Hf": 0.5}, "Ge": {"effective_coordination_number": 3.97, "oxygen_bond_angstrom": 1.752, "share_of_its_oxygens_on_Si": 0.26, "share_of_its_oxygens_on_Hf": 0.65}}, "Si_O_Si_bridges": 43, "oxygens_on_one_Si": 10, "O_O_bonds": 0}, "structure_from_the_learned_potentials": {"cell_angstrom": [10.5, 10.5, 29.0], "elements": "O O O O O Si Si O Si Si Si Si O O O O O O Si O O O Si O Si Si O Si Si O O O O O O Si O O O O Si O O O O Si Si Si O O O Si Si Si O O O O O O O Si O O O Si O O Si Si O O Hf O O O Hf Hf O O O O Hf O O Hf O O Hf O Hf O O O Hf O O O O O Hf Hf O O O O O O O Hf O O O O O O O Hf Hf Hf Hf O O O O O Hf O O Hf Hf O O Hf Hf O O Hf Hf O Hf Hf O O Ge O O O O O Ge Ge O O Ge Ca O O Ge O O Ge O Ca O O", "tags": "0001110111010010110000111011001110100011000101001010110000100111100011111221121121211121112222111222211222222112111211222111222222121121121112211111111111111111111111", "positions_angstrom": [[0.65, 7.372, 8.663], [7.923, 1.244, 8.891], [8.606, 9.774, 5.878], [2.741, 5.1, 13.386], [3.365, 9.673, 10.339], [8.038, 6.629, 10.008], [7.054, 9.508, 6.321], [7.017, 6.644, 11.289], [8.115, 2.825, 9.266], [7.042, 8.609, 15.106], [3.577, 5.791, 7.253], [4.287, 1.23, 13.775], [9.646, 9.429, 8.186], [1.666, 3.479, 5.326], [9.002, 7.924, 10.185], [0.365, 2.667, 7.424], [0.28, 4.658, 12.112], [2.248, 6.209, 11.089], [6.63, 6.561, 7.056], [2.725, 1.775, 6.948], [2.504, 6.864, 6.654], [7.392, 6.573, 8.501], [2.974, 2.401, 11.587], [2.004, 1.147, 11.295], [5.496, 3.727, 11.013], [6.426, 0.661, 8.629], [5.657, 0.393, 10.005], [9.406, 4.127, 11.389], [10.016, 9.482, 6.618], [9.395, 3.806, 5.554], [8.95, 5.361, 10.406], [8.431, 3.765, 12.622], [4.464, 0.233, 12.49], [0.58, 0.2, 6.435], [5.69, 4.193, 12.612], [1.262, 1.297, 7.438], [8.175, 3.65, 7.867], [7.003, 2.709, 5.627], [6.811, 3.392, 10.148], [4.903, 6.859, 12.968], [0.353, 3.848, 6.278], [1.536, 0.612, 8.866], [5.041, 6.431, 7.345], [4.503, 2.452, 10.974], [3.737, 4.37, 6.508], [6.207, 7.578, 12.339], [5.783, 1.675, 5.937], [3.136, 2.977, 5.942], [9.399, 2.927, 10.273], [4.432, 2.27, 5.21], [3.419, 2.854, 16.322], [7.929, 3.869, 6.28], [3.03, 5.086, 10.221], [1.912, 10.409, 10.255], [6.676, 9.743, 7.894], [6.801, 7.912, 6.151], [5.627, 1.62, 7.571], [6.175, 0.134, 5.495], [5.706, 8.792, 11.443], [0.434, 5.36, 6.894], [0.163, 8.031, 6.201], [10.272, 8.536, 9.389], [0.706, 9.337, 10.457], [6.489, 3.089, 16.289], [4.617, 9.489, 17.629], [0.928, 6.899, 7.107], [2.892, 5.455, 8.685], [7.207, 5.324, 6.17], [4.78, 10.055, 11.073], [1.496, 5.74, 12.459], [2.368, 3.693, 10.786], [7.281, 7.893, 13.58], [7.387, 3.079, 14.299], [1.514, 0.225, 21.778], [10.258, 8.33, 23.788], [6.889, 6.503, 20.092], [6.946, 7.607, 18.319], [3.261, 1.642, 22.261], [3.292, 9.353, 19.796], [1.585, 3.85, 18.118], [6.762, 0.272, 23.732], [9.872, 3.775, 16.699], [10.259, 6.89, 22.264], [7.273, 0.678, 17.624], [6.52, 3.986, 19.934], [8.394, 4.807, 19.793], [5.01, 8.005, 21.974], [6.682, 9.267, 19.514], [10.45, 2.656, 18.296], [3.592, 0.412, 15.011], [5.01, 9.478, 23.363], [8.521, 5.476, 21.778], [3.26, 0.273, 23.734], [8.507, 8.002, 21.976], [3.171, 2.646, 18.439], [3.209, 1.362, 20.18], [8.166, 5.76, 17.968], [6.756, 8.331, 23.79], [5.01, 2.756, 21.971], [6.762, 5.521, 23.733], [5.01, 4.228, 23.361], [1.593, 5.266, 19.569], [3.121, 8.162, 16.105], [10.263, 5.522, 23.738], [3.26, 5.523, 23.736], [3.261, 8.332, 23.788], [8.521, 0.225, 21.778], [1.513, 5.475, 21.779], [10.262, 0.27, 23.736], [1.522, 0.045, 19.704], [10.325, 4.175, 19.827], [8.511, 2.754, 21.976], [3.234, 6.668, 20.13], [10.239, 1.41, 20.076], [1.927, 6.395, 17.909], [1.51, 8.003, 21.977], [1.272, 8.877, 18.342], [3.219, 7.902, 18.307], [3.259, 6.893, 22.263], [6.758, 6.892, 22.264], [1.511, 9.478, 23.363], [4.962, 4.119, 17.979], [8.452, 2.997, 18.726], [3.312, 4.115, 19.916], [5.015, 0.229, 21.778], [10.262, 3.081, 23.785], [8.511, 9.477, 23.363], [6.759, 3.082, 23.787], [1.513, 2.753, 21.974], [1.513, 4.227, 23.363], [8.486, 0.09, 19.472], [3.263, 3.081, 23.787], [10.178, 9.485, 20.198], [4.946, 5.358, 19.697], [6.76, 1.644, 22.262], [10.354, 6.694, 19.96], [4.852, 5.134, 15.14], [8.514, 4.227, 23.362], [4.996, 10.474, 19.603], [6.798, 1.27, 20.102], [6.546, 2.584, 18.388], [10.262, 1.64, 22.261], [5.012, 5.478, 21.777], [5.024, 6.855, 18.286], [8.483, 0.568, 16.34], [0.834, 6.831, 13.389], [3.216, 2.376, 13.2], [8.295, 9.609, 15.362], [9.938, 6.502, 15.798], [9.711, 0.691, 17.601], [4.493, 5.246, 13.45], [4.848, 3.755, 16.219], [5.696, 1.957, 14.071], [7.934, 4.911, 15.021], [8.972, 5.218, 16.439], [1.657, 6.486, 15.609], [8.797, 8.606, 18.282], [4.862, 1.481, 18.303], [4.205, 9.523, 15.903], [5.635, 9.36, 14.89], [1.646, 1.325, 18.172], [10.316, 8.176, 19.033], [4.643, 5.004, 10.463], [9.149, 6.374, 13.684], [8.571, 1.755, 15.062], [6.933, 7.566, 16.298]]}, "structure_after_r2SCAN": {"cell_angstrom": [10.5, 10.5, 29.0], "elements": "O O O O O Si Si O Si Si Si Si O O O O O O Si O O O Si O Si Si O Si Si O O O O O O Si O O O O Si O O O O Si Si Si O O O Si Si Si O O O O O O O Si O O O Si O O Si Si O O Hf O O O Hf Hf O O O O Hf O O Hf O O Hf O Hf O O O Hf O O O O O Hf Hf O O O O O O O Hf O O O O O O O Hf Hf Hf Hf O O O O O Hf O O Hf Hf O O Hf Hf O O Hf Hf O Hf Hf O O Ge O O O O O Ge Ge O O Ge Ca O O Ge O O Ge O Ca O O", "tags": "0001110111010010110000111011001110100011000101001010110000100111100011111221121121211121112222111222211222222112111211222111222222121121121112211111111111111111111111", "positions_angstrom": [[0.65, 7.372, 8.663], [7.923, 1.244, 8.891], [8.606, 9.774, 5.878], [2.719, 5.138, 13.324], [3.344, 9.682, 10.296], [8.048, 6.629, 9.99], [7.054, 9.508, 6.321], [7.013, 6.633, 11.242], [8.112, 2.825, 9.262], [7.006, 8.683, 14.959], [3.577, 5.791, 7.253], [4.269, 1.273, 13.708], [9.646, 9.429, 8.186], [1.666, 3.479, 5.326], [9.003, 7.925, 10.182], [0.365, 2.667, 7.424], [0.289, 4.671, 12.065], [2.242, 6.239, 11.042], [6.63, 6.561, 7.056], [2.725, 1.775, 6.948], [2.504, 6.864, 6.654], [7.392, 6.573, 8.501], [2.959, 2.422, 11.537], [1.983, 1.161, 11.279], [5.483, 3.741, 10.979], [6.426, 0.661, 8.629], [5.634, 0.428, 9.982], [9.429, 4.134, 11.334], [10.016, 9.482, 6.618], [9.395, 3.806, 5.554], [8.976, 5.37, 10.351], [8.422, 3.761, 12.518], [4.423, 0.252, 12.429], [0.58, 0.2, 6.435], [5.67, 4.219, 12.568], [1.262, 1.297, 7.438], [8.175, 3.65, 7.867], [7.003, 2.709, 5.627], [6.801, 3.398, 10.117], [4.867, 6.897, 12.839], [0.353, 3.848, 6.278], [1.536, 0.612, 8.866], [5.041, 6.431, 7.345], [4.478, 2.476, 10.904], [3.737, 4.37, 6.508], [6.183, 7.604, 12.241], [5.783, 1.675, 5.937], [3.136, 2.977, 5.942], [9.426, 2.938, 10.215], [4.432, 2.27, 5.21], [3.392, 2.954, 16.118], [7.929, 3.869, 6.28], [3.025, 5.099, 10.212], [1.894, 10.415, 10.257], [6.676, 9.743, 7.894], [6.801, 7.912, 6.151], [5.627, 1.62, 7.571], [6.175, 0.134, 5.495], [5.694, 8.805, 11.325], [0.434, 5.36, 6.894], [0.163, 8.031, 6.201], [10.272, 8.538, 9.391], [0.69, 9.345, 10.461], [6.471, 3.187, 16.128], [4.64, 9.528, 17.471], [0.928, 6.899, 7.107], [2.892, 5.455, 8.685], [7.207, 5.324, 6.17], [4.754, 10.07, 11.029], [1.48, 5.777, 12.405], [2.345, 3.704, 10.732], [7.254, 7.953, 13.451], [7.363, 3.125, 14.184], [1.451, 0.334, 21.573], [10.196, 8.439, 23.583], [6.834, 6.593, 19.897], [6.868, 7.712, 18.159], [3.199, 1.75, 22.057], [3.232, 9.455, 19.597], [1.538, 3.947, 17.914], [6.7, 0.38, 23.528], [9.82, 3.896, 16.499], [10.197, 6.999, 22.06], [7.226, 0.751, 17.435], [6.467, 4.068, 19.764], [8.335, 4.893, 19.609], [4.947, 8.113, 21.77], [6.623, 9.359, 19.364], [10.396, 2.756, 18.082], [3.55, 0.471, 14.927], [4.948, 9.586, 23.158], [8.459, 5.585, 21.574], [3.198, 0.381, 23.529], [8.445, 8.111, 21.772], [3.112, 2.732, 18.244], [3.142, 1.458, 19.972], [8.092, 5.855, 17.792], [6.694, 8.439, 23.586], [4.948, 2.865, 21.766], [6.699, 5.63, 23.529], [4.948, 4.336, 23.157], [1.529, 5.35, 19.38], [3.084, 8.231, 15.945], [10.201, 5.63, 23.533], [3.198, 5.631, 23.531], [3.199, 8.441, 23.584], [8.459, 0.333, 21.574], [1.45, 5.583, 21.574], [10.2, 0.379, 23.531], [1.457, 0.14, 19.503], [10.271, 4.266, 19.619], [8.448, 2.862, 21.771], [3.173, 6.763, 19.931], [10.18, 1.507, 19.867], [1.86, 6.497, 17.736], [1.447, 8.112, 21.773], [1.218, 8.973, 18.144], [3.175, 7.981, 18.151], [3.196, 7.001, 22.058], [6.696, 7.0, 22.06], [1.448, 9.586, 23.159], [4.926, 4.198, 17.81], [8.403, 3.1, 18.515], [3.255, 4.206, 19.719], [4.953, 0.338, 21.573], [10.2, 3.189, 23.581], [8.448, 9.585, 23.159], [6.696, 3.19, 23.582], [1.451, 2.862, 21.769], [1.45, 4.335, 23.158], [8.441, 0.171, 19.3], [3.2, 3.19, 23.583], [10.128, 9.563, 20.012], [4.894, 5.432, 19.511], [6.697, 1.752, 22.058], [10.289, 6.797, 19.753], [4.846, 5.264, 15.052], [8.451, 4.335, 23.158], [4.945, 10.568, 19.42], [6.746, 1.362, 19.901], [6.504, 2.66, 18.22], [10.199, 1.749, 22.057], [4.949, 5.586, 21.572], [4.966, 6.917, 18.103], [8.456, 0.622, 16.174], [0.8, 6.9, 13.27], [3.212, 2.425, 13.136], [8.264, 9.676, 15.18], [9.848, 6.623, 15.642], [9.681, 0.763, 17.424], [4.468, 5.302, 13.373], [4.827, 3.845, 16.07], [5.693, 1.969, 13.953], [7.879, 5.001, 14.833], [8.888, 5.324, 16.265], [1.562, 6.617, 15.497], [8.727, 8.713, 18.097], [4.81, 1.562, 18.105], [4.185, 9.569, 15.764], [5.594, 9.421, 14.72], [1.595, 1.414, 17.967], [10.257, 8.273, 18.822], [4.635, 5.024, 10.438], [9.116, 6.471, 13.533], [8.565, 1.81, 14.901], [6.88, 7.637, 16.136]]}, "run_times": ["melt and quench of 2 cells with the learned potential PET-MAD, 64 runs (166 atoms): 2,285 to 4,811 s each on 4 vCPUs (AMD EPYC, Intel Xeon).", "r²SCAN relaxation, 128 runs (166 atoms): 95 to 694 s each on 16 vCPUs (AMD EPYC, Intel Xeon).", "HSE06 single point, 4 runs (166 atoms): 393 to 558 s each on 16 vCPUs (AMD EPYC)."]}